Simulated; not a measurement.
{"formula": "Mg5Ag4", "space_group": "P6_3/mcm", "property": "orbital make-up of the electronic states", "method": {"name": "r²SCAN, with Löwdin's projections of the states", "program": "our DFT code", "known_error": "In our tests on 61 crystals, our DFT code and VASP agreed within 0.05 eV on a centre and 1 point on a share nine times in ten, but another choice of orbitals often changes a share by 10 to 60% of itself, and typically moves a centre by 0.1 eV, or by 0.3 for an early metal's d and 0.7 for a metal's p."}, "notes": ["Our DFT code projects the states on free atoms' orbitals, made orthogonal by Löwdin's method, and our own script averages over energy, so counts and shares are approximate.", "A shell's centre is the mean energy of the middle 80% of its filled states, over all its element's atoms, and its marks are the means around their 10% and 90% points. Its count includes its share of the bonds, so a formally empty shell has one too.", "Energies are from the Fermi level, and states are counted down to −12 eV. A shell may have gaps between its marks, so its centre is a mean and needn't be a level. Weight in a distant band can pull a mark far out, and the centre too.", "Densities of states are of both spins, and are converged to about 5%, except beside narrow peaks and in dips. Those at the Fermi level are averaged over about 0.1 eV, so beside a steep edge they take in its tail."], "caution": "Some of these results are doubtful; see the notes after them.", "values": {"filled_shells": {"Ag 4d": {"electrons_per_atom": 9.9, "centre_eV": -5.38, "lower_mark_eV": -6.0, "upper_mark_eV": -4.7}}, "states_at_the_fermi_level_per_eV_per_atom": 0.23, "mean_states_per_eV_per_atom_in_ranges_from_the_fermi_level": {"−1.5 to 0 eV": 0.31, "−0.3 to 0 eV": 0.23, "0 to 0.3 eV": 0.25, "0 to 1.5 eV": 0.26}, "shares_at_the_fermi_level_percent": {"Ag 4d": 3, "the rest": 97}, "states_at_the_fermi_level_per_eV_per_atom_of_its_element": {"Ag 4d": 0.017}}, "structure": {"cell": {"a": 8.219, "c": 5.758}, "sites": [["Mg", "4d", "1/3", "2/3", 0], ["Mg", "6g", 0.2971, 0, 0.25], ["Ag", "2b", 0, 0, 0], ["Ag", "6g", 0.6314, 0, 0.25]], "relaxed_in": "r²SCAN", "starting_structure": "a calculated one from the Alexandria database"}, "ground_state": {"method": "r²SCAN", "program": "our DFT code", "energy_above_hull_meV_per_atom": 37, "magnetic_order": "none"}, "notes_on_the_results": {"notes": ["Within 1.5 eV of the Fermi level the density of states, per eV and atom and averaged over about 0.1 eV, is highest (0.36) at −0.75 eV. Within 1.5 eV of the Fermi level it is lowest (0.19) at +0.50 eV.", "The rest of the states lies in shells that aren't named, such as most elements' outer s, or in no orbital, as between the atoms. At the Fermi level it is so large that the named shells are a poor description. Most metals' empty p shells aren't projected on, so their neighbours' counts and shares take in part of that weight."]}, "run_times": {"this_property": ["Our DFT code, r²SCAN single point with density of states (18 atoms, 150 k-points, 972-point k-mesh for the density of states): 18 s on 16 vCPUs (AMD EPYC)."]}}